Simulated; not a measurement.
{"formula": "Ba3CrZr2O9", "space_group": "C2/m", "property": "dielectric response", "method": {"name": "r²SCAN+U (U = 1 eV on Cr) finite displacements for the vibrations and the Born charges, by forces and Berry phases, and HSE06 perturbation theory for the electronic permittivity, at 0 K, in its magnetic order", "program": "dft", "known_error": "In our tests of this method on magnetic insulators in which HSE06 gave a value, most of them with a U, the electronic permittivity was typically 5% from the measured one (12 crystals, whose mean errors reached 10%), and the static one typically 7% (15, many measured at room temperature, whose mean errors reached 21%)."}, "notes": ["Perturbation theory here doesn't take r²SCAN with spin, so the electronic permittivity is HSE06's, on the same structure.", "The indices and the reflectance, at normal incidence, hold well below the gap and above the vibrations, and the polarisability is by Clausius and Mossotti's relation. A single permittivity is a mean over directions, and the single index and the reflectance follow from the mean electronic permittivity. The principal indices are listed lowest first, and the birefringence is their spread.", "Tensors have x along a and y in the plane of a and b, and a Born tensor is that of the atom at its site's listed position, with a row for each direction of the field. An element's sites are numbered in the structure's order.", "The listed frequencies are harmonic, at Γ and transverse, with each degenerate set given once. Stability away from Γ wasn't calculated.", "The remaining notes are on the crystal's structure and ground state.", "r²SCAN+U can choose the wrong magnetic order, or give one to a crystal that really has none.", "With a U, an order of the d orbitals can distort a crystal far more than it really does."], "caution": "Some of these results are doubtful; see the notes after them.", "values": {"static_permittivity": 60.2, "electronic_permittivity": 4.87, "ionic_permittivity": 55.3, "refractive_index": 2.21, "principal_refractive_indices": [2.153, 2.227, 2.237], "birefringence": 0.084, "reflectance_below_the_gap": 0.141, "electronic_polarisability_Å3_per_formula_unit": 27.9, "static_permittivity_tensor": [[42.2, 0, 19.7], [0, 83.5, 0], [19.7, 0, 54.8]], "electronic_permittivity_tensor": [[4.75, 0, 0.16], [0, 5.0, 0], [0.16, 0, 4.85]], "born_charges_e": [{"site": "Ba1", "mean": 2.76, "tensor": [[2.63, 0, 0.18], [0, 2.57, 0], [-0.06, 0, 3.06]]}, {"site": "Ba2", "mean": 2.72, "tensor": [[2.75, 0, -0.05], [0, 2.84, 0], [0.07, 0, 2.56]]}, {"site": "Cr", "mean": 5.67, "tensor": [[5.04, 0, 0.85], [0, 6.61, 0], [0.87, 0, 5.34]]}, {"site": "Zr", "mean": 6.58, "tensor": [[6.38, 0, 0.22], [0, 6.63, 0], [0.22, 0, 6.74]]}, {"site": "O1", "mean": -3.07, "tensor": [[-3.82, 0, 1.28], [0, -2.15, 0], [1.43, 0, -3.25]]}, {"site": "O2", "mean": -3.1, "tensor": [[-2.52, 0.78, -0.83], [0.72, -3.44, 1.15], [-0.85, 1.3, -3.34]]}, {"site": "O3", "mean": -2.74, "tensor": [[-3.73, 0, 1.28], [0, -1.85, 0], [1.19, 0, -2.64]]}, {"site": "O4", "mean": -3.07, "tensor": [[-2.4, -0.94, -0.88], [-0.97, -3.85, -1.32], [-0.88, -1.26, -2.94]]}], "infrared_active_frequencies_cm-1": [95, 110, 110, 135, 139, 144, 149, 161, 162, 176, 179, 252, 262, 269, 280, 308, 326, 341, 377, 380, 437, 478, 478, 484, 526, 533, 782], "permittivity_that_each_adds": [1.89, 0.23, 1.84, 14.1, 5.78, 2.11, 6.57, 7.23, 0.01, 2.19, 5.07, 3.71, 0.35, 0.51, 0.0, 0.86, 0.32, 0.56, 0.34, 0.12, 0.13, 0.43, 0.32, 0.38, 0.06, 0.13, 0.01], "other_optical_frequencies_cm-1": [105, 105, 107, 175, 181, 182, 266, 280, 285, 374, 393, 420, 429, 514, 729], "highest_polar_longitudinal_frequency_cm-1": 791}, "structure": {"cell": {"a": 10.088, "b": 5.779, "c": 7.115, "beta": 90.6}, "sites": [["Ba", "2a", 0, 0, 0], ["Ba", "4i", 0.3329, 0, 0.6635], ["Cr", "2c", 0, 0, 0.5], ["Zr", "4i", 0.3328, 0, 0.1752], ["O", "2b", 0, 0.5, 0], ["O", "4e", 0.25, 0.25, 0], ["O", "4i", 0.1642, 0, 0.3407], ["O", "8j", 0.0775, 0.2366, 0.6567]], "relaxed_in": "r²SCAN+U (U = 1 eV on Cr)", "starting_structure": "a calculated one from the Alexandria database"}, "ground_state": {"method": "r²SCAN+U", "program": "dft", "energy_above_hull_meV_per_atom": 34, "magnetic_order": "antiferromagnetic"}, "notes_on_the_results": {"notes": ["Of the 55.3 that the ions add to the mean permittivity, 14.1 comes from the vibration at 135 cm⁻¹ (kinetic energy 65% O and 34% Ba), 7.23 from that at 161 cm⁻¹ (53% O, 25% Zr and 14% Cr) and 6.57 from that at 149 cm⁻¹ (39% Zr, 29% O, 18% Ba and 15% Cr). The lowest vibration that adds 0.1 or more is at 95 cm⁻¹ (93% Ba), and adds 1.89. The polar vibrations' mean frequency, weighted by what each adds and taken over inverse squares, is 150 cm⁻¹.", "The lowest optical vibration's kinetic energy is 93% Ba, and the highest one's 97% O.", "Where the gap without exact exchange is narrow or closed, as it is here, HSE06's electronic permittivity can be far off.", "The structure's symmetry forbids piezoelectricity.", "A comparison in PBEsol, with a U of 2.8 eV on Cr, on the crystal relaxed again, gave no result. One of its runs stopped before its end. That relaxation, and any run in PBEsol with phonons or Berry phases, count in this record's times, but not in its values.", "The remaining notes are on the crystal's structure and ground state.", "The crystal's relaxation began in space group P-3m1 with 15 atoms in the primitive cell, and didn't keep that symmetry.", "In our tests on oxides of tetravalent or pentavalent Cr, so narrow a gap in r²SCAN with a U was typically a quarter of HSE06's. So it may be several times too narrow, though the only one that we could set against measurement was too wide."]}, "run_times": {"this_property": ["r²SCAN+U finite-difference Γ-point phonons with their ground state (30 atoms, 108 k-points, spin-polarised): 92 min on 16 vCPUs (Intel Xeon).", "r²SCAN+U single point with Berry-phase polarisation, 28 runs (30 atoms, 7×7×7 k-mesh, spin-polarised): 97 s to 11 min each on 16 vCPUs, summing to 2.1 h.", "HSE06 single point (30 atoms, 24 k-points, spin-polarised): 25 min on 16 vCPUs (Intel Xeon).", "HSE06 DFPT permittivity and Born charges with their ground state (30 atoms, 24 k-points, spin-polarised): 1.9 h on 32 vCPUs (Intel Xeon).", "PBEsol+U single point, 2 runs (30 atoms, 24 k-points, spin-polarised): 35 to 38 s each on 4 vCPUs (AMD EPYC).", "PBEsol+U single point, 2 runs (30 atoms, spin-polarised): 36 s (128 k-points) and 44 s (108 k-points) on 16 vCPUs (AMD EPYC).", "PBEsol+U search for the lowest filling of the orbitals (30 atoms, 9 k-points, spin-polarised, light settings): 62 s on 4 vCPUs (AMD EPYC).", "PBEsol+U relaxation (30 atoms, 45 k-points, spin-polarised, 8 steps): 56 s on 16 vCPUs (AMD EPYC).", "PBEsol+U single point with band energies, 3 runs (30 atoms, 108 k-points, spin-polarised): from 38 s (bands at 10 k-points) to 62 s (bands at 102 k-points) on 16 vCPUs (AMD EPYC), summing to 2.4 min.", "PBEsol+U DFPT Γ-point phonons, permittivity and Born charges with their ground state, unfinished (30 atoms, 108 k-points, spin-polarised): 3.2 h on 16 vCPUs (AMD EPYC).", "Together these used 179 vCPU-hours."]}}